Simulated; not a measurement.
{"formula": "C14H18CdO12S2", "space_group": "P-1", "property": "Seebeck coefficient against doping and temperature", "of": {"carriers": "electrons"}, "method": {"name": "Boltzmann equation at a constant relaxation time, on HSE06's bands with spin–orbit coupling, as our own script fitted them to its levels and r²SCAN's", "program": "The DFT code and BoltzTraP2 26.3.1", "known_error": "In our only tests with gaps over 1 eV in r²SCAN, on three oxides and TiCoSb, whose gaps reach 2.2 eV, it fell short of all 14 measured coefficients, typically by a third. Our checks add no k-points between the lines that a note describes, so a value can occasionally be off by several times what they show, above all where many bands cross near an edge, as in a supercell."}, "notes": ["Each mass is that of one parabolic band with as many electrons and the same conductivity or Seebeck coefficient.", "The values without an axis are for grains of all orientations side by side. In so low a symmetry the axes are the conductivity's principal ones, which are found anew at each doping and temperature.", "While one sign of carrier conducts, the coefficient depends on how the relaxation time changes with energy, and not on its length. The second set of values has scattering in proportion to the density of states, which in doped crystals missed measurements by more, nearly always falling short, and sometimes had the wrong sign.", "The highest power factor is sought among the dopings of 10¹⁷ to 10²¹ per cm³ that give the coefficient the carriers' own sign, and leave the Fermi level within 0.5 eV of the gap.", "Doping only moves the Fermi level in the static crystal's bands, which is crude at 10²¹ per cm³. Phonon drag and polarons are left out, and whether the crystal can be so doped or so heated isn't calculated.", "The remaining notes are on the crystal's structure and ground state.", "The gap in r²SCAN+rVV10 is typically 20 to 30% too narrow, by our tests."], "structure": {"cell": {"a": 5.673, "b": 6.899, "c": 11.709, "alpha": 94.99, "beta": 89.2, "gamma": 106.85}, "sites": [["Cd", "1a", 0, 0, 0], ["H", "2i", 0.0337, 0.6289, 0.8833], ["H", "2i", 0.0848, 0.7133, 0.2976], ["H", "2i", 0.1431, 0.2954, 0.1964], ["H", "2i", 0.1183, 0.6381, 0.5005], ["H", "2i", 0.0992, 0.1422, 0.5154], ["H", "2i", 0.1279, 0.0455, 0.7134], ["H", "2i", 0.3304, 0.4155, 0.9018], ["H", "2i", 0.3564, 0.6023, 0.7581], ["H", "2i", 0.4269, 0.646, 0.9443], ["C", "2i", 0.2625, 0.7465, 0.3397], ["C", "2i", 0.2816, 0.7023, 0.4519], ["C", "2i", 0.2759, 0.1697, 0.557], ["C", "2i", 0.2928, 0.1196, 0.6678], ["C", "2i", 0.4596, 0.2933, 0.3748], ["C", "2i", 0.4753, 0.8369, 0.2812], ["C", "2i", 0.5124, 0.745, 0.5042], ["O", "2i", 0.0842, 0.2924, 0.1178], ["O", "2i", 0.1902, 0.8342, 0.1103], ["O", "2i", 0.2572, 0.2486, 0.3271], ["O", "2i", 0.3307, 0.6243, 0.6754], ["O", "2i", 0.319, 0.5506, 0.8875], ["O", "2i", 0.3828, 0.1798, 0.9305], ["S", "2i", 0.4583, 0.9294, 0.1438]], "relaxed_in": "r²SCAN+rVV10", "starting_structure": "a measured one from the Crystallography Open Database"}, "values": {"net_doping_per_cm3": [1e+18, 1e+19, 1e+20, 1e+21], "seebeck_coefficient_microvolt_per_K": {"300 K": [-635, -436, -240, -64], "600 K": [-694, -496, -298, -99], "900 K": [-718, -519, -320, -115]}, "seebeck_coefficient_with_scattering_by_density_of_states_microvolt_per_K": {"300 K": [-609, -411, -218, -63], "600 K": [-686, -488, -291, -106], "900 K": [-720, -521, -323, -125]}, "seebeck_coefficient_by_axis_microvolt_per_K": {"best conducting": {"300 K": [-638, -440, -244, -69], "600 K": [-700, -502, -304, -106], "900 K": [-723, -525, -326, -120]}, "second": {"300 K": [-610, -412, -214, -43], "600 K": [-668, -470, -272, -74], "900 K": [-697, -499, -300, -100]}, "third": {"300 K": [-652, -454, -254, -47], "600 K": [-686, -487, -287, -76], "900 K": [-702, -503, -304, -93]}}, "conductivity_over_relaxation_time_1e18_per_ohm_m_s": {"300 K": [0.011, 0.11, 1.1, 8.9], "600 K": [0.0094, 0.094, 0.93, 8.0], "900 K": [0.0082, 0.082, 0.81, 7.0]}, "conductivity_over_relaxation_time_by_axis_1e18_per_ohm_m_s": {"best conducting": {"300 K": [0.024, 0.24, 2.4, 21], "600 K": [0.021, 0.21, 2.1, 19], "900 K": [0.019, 0.19, 1.9, 17]}, "second": {"300 K": [0.0056, 0.055, 0.52, 3.3], "600 K": [0.0038, 0.038, 0.37, 2.6], "900 K": [0.003, 0.03, 0.29, 2.2]}, "third": {"300 K": [0.0035, 0.035, 0.35, 2.8], "600 K": [0.003, 0.03, 0.3, 2.3], "900 K": [0.0025, 0.025, 0.24, 1.9]}}, "fermi_level_above_the_conduction_band_bottom_eV": {"300 K": [-0.13, -0.07, -0.01, 0.1], "600 K": [-0.32, -0.2, -0.07, 0.09], "900 K": [-0.51, -0.33, -0.15, 0.07]}, "conductivity_mass_in_electron_masses": {"300 K": [2.5, 2.5, 2.6, 3.2], "600 K": [3.0, 3.0, 3.0, 3.5], "900 K": [3.4, 3.4, 3.5, 4.0]}, "seebeck_mass_in_electron_masses": {"300 K": [3.0, 3.0, 2.9, 2.2], "600 K": [2.4, 2.4, 2.3, 1.8], "900 K": [1.9, 1.9, 1.9, 1.4]}, "highest_power_factor_over_relaxation_time_1e10_W_per_m_K2_s": {"300 K": 7.2, "600 K": 11, "900 K": 12}, "doping_at_that_power_factor_per_cm3": {"300 K": 2e+20, "600 K": 4e+20, "900 K": 4e+20}, "seebeck_coefficient_at_that_power_factor_microvolt_per_K": {"300 K": -168, "600 K": -182, "900 K": -193}, "gap_of_these_bands_eV": 3.68}, "ground_state": {"method": "r²SCAN+rVV10", "program": "dft", "energy_above_hull_meV_per_atom": 162, "magnetic_order": "none"}, "notes_on_the_results": {"notes": ["The bands are r²SCAN's, corrected by a fit to HSE06's own levels at 37 k-points. Near the edges the fit misses a point that is left out of it by about 6 meV, on average.", "The bands have a gap of 3.68 eV.", "Within 0.3 eV of their bottom, the conduction bands have minima at the zone-boundary point k = (0.5, 0, 0) (one valley). Here k is in the reciprocal axes of the conventional cell. Valleys with a barrier of under 15 meV between them count as one. Where two bands cross, the interpolation can make the crossing look like a valley.", "The sums count the calculated bands' states within 1.2 eV of the band edges, with BoltzTraP2's limit on the Fermi function's argument (fd._FD_XMAX) set to 60. For the second set, our script finds the mean squared velocity at each energy in bins of 0.005 meV, on up to eight randomly shifted k-meshes.", "BoltzTraP2 interpolated the bands from 1,179 k-points that symmetry leaves distinct, and misses further points near the edges by about 1 meV. The crystal's lattice planes lie up to 11.7 Å apart, so each k-point near a band edge was put on a line of 16 across the zone, at right angles to those planes. As a check, the sums were repeated with lines of half as many, and with a Fourier series that is smoother from one line to the next, each time with other random shifts. That changes the given tables of Seebeck coefficients and conductivities by 1% or less, with a coefficient's size taken as at least 86 μV/K and at most 500.", "The remaining notes are on the crystal's structure and ground state.", "Its volume ends 7% smaller than in the measured structure from which it began. The calculation leaves out thermal and zero-point expansion."]}, "run_times": {"this_property": ["r²SCAN single point, 2 runs (47 atoms): 11 s (24 k-points) and 21 s (100 k-points) on 16 vCPUs (AMD EPYC).", "r²SCAN single point with band energies, 3 runs (47 atoms, 24 k-points): from 13 s (bands at 15 k-points) to 15 s (bands at 60 k-points) on 16 vCPUs (AMD EPYC), summing to 43 s.", "r²SCAN+SOC single point with band energies, 5 runs (47 atoms, 24 k-points): from 32 s (bands at 7 k-points) to 1.7 min (bands at 81 k-points) on 16 vCPUs (Intel Xeon), summing to 5.3 min.", "Gaussian-process model of a hybrid's correction to the bands, 3 runs: 1 s each on 4 vCPUs (AMD EPYC), summing to 3 s.", "HSE06+SOC single point with band energies, 4 runs (47 atoms, 12 k-points, light settings): from 1.9 min (bands at 6 k-points) to 2.5 min (bands at 9 k-points) on 32 vCPUs (Intel Xeon), summing to 8.5 min.", "r²SCAN+SOC single point with band energies, 12 runs (47 atoms, 24 k-points): from 69 s to 7.8 min (both of those: bands at 82 k-points) on 16 vCPUs (Intel Xeon), summing to 36 min.", "BoltzTraP2, band interpolation and Boltzmann transport, 3 runs (47 atoms, 7 bands): from 9 s (591 irreducible k-points) to 22 s (1,179 irreducible k-points) on 4 vCPUs (AMD EPYC), summing to 53 s.", "BoltzTraP2, band interpolation and search for valleys (47 atoms, 7 bands, 199 irreducible k-points): 2 s on 4 vCPUs (AMD EPYC).", "Together these used 16 vCPU-hours."]}}